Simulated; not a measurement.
{"formula": "YSc2N3", "space_group": "P-3m1", "property": "band gap under pressure", "method": {"name": "r²SCAN, from cells of slightly less and more volume with the shape and atoms relaxed, at 0 K", "program": "dft", "known_error": "In our tests of r²SCAN on nine mostly stiff crystals without moments, the gap's dE/d ln V was on average 1.0 eV from the measured one and its dE/dP 7 meV per GPa, though a soft crystal's error per GPa can be many times that."}, "caution": "The crystal's structure or ground state is in some doubt; see the notes after the results.", "structure": {"cell": {"a": 3.278, "c": 8.029}, "sites": [["Y", "1a", 0, 0, 0], ["Sc", "2d", "1/3", "2/3", 0.3404], ["N", "1b", 0, 0, 0.5], ["N", "2d", "1/3", "2/3", 0.8198]], "relaxed_in": "r²SCAN", "starting_structure": "a calculated one from the Open Quantum Materials Database"}, "values": {"gap_slope_with_pressure_meV_per_GPa": -9.8, "gap_slope_with_log_volume_eV": 1.9, "least_direct_gap_slope_with_log_volume_eV": 2.19, "hydrostatic_bulk_modulus_GPa": 194}, "ground_state": {"method": "r²SCAN", "program": "dft", "energy_above_hull_meV_per_atom": 54, "band_gap_eV": 0.36, "magnetic_order": "none"}, "notes_on_the_results": {"notes": ["With 1% less and more volume (steps of 0.01 in ln V), and the shape and atoms relaxed, the pressure changes by +1.98 and −1.91 GPa, which is a bulk modulus of 194 GPa. Each 1% of volume changes a by 0.34% and c by 0.32%.", "The r²SCAN gap changes by −19 meV when squeezed and by +19 meV when stretched, so dE/d ln V is 1.90 eV and dE/dP is −9.8 meV per GPa.", "The least direct gap changes by −22 meV when squeezed and by +21 meV when stretched, so its dE/d ln V is 2.19 eV and its dE/dP is −11.3 meV per GPa.", "The remaining notes are on the crystal's structure and ground state.", "In r²SCAN, a gap as narrow as this crystal's is often half the real one, or less."]}, "run_times": {"this_property": ["r²SCAN relaxation in a fixed cell, 5 runs (6 atoms, 605 k-points): from 9 s (1 step) to 14 s (3 steps) on 4 vCPUs (AMD EPYC), summing to 61 s.", "r²SCAN single point with band energies, 3 runs (6 atoms, 400 k-points, bands at 52 k-points): 7 to 8 s each on 4 vCPUs (AMD EPYC), summing to 23 s.", "Together these used 5.6 vCPU-minutes."]}}